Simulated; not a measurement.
{"formula": "Na2Co(PO4)F", "space_group": "Pbcn", "property": "orbital make-up of the electronic states", "method": {"name": "r²SCAN+U (U = 2.3 eV on Co), with Löwdin's projections of the states", "program": "our DFT code", "known_error": "In our tests on eleven compounds of Cr to Ni, VASP's U, which acts on other orbitals than our DFT code's, gave the d states 1 to 9 points more of the valence edge, in one made the lowest empty state another band's, and moved the d states' centre up by up to 0.4 eV and the anion's p down by up to 0.6 in the five where those were compared, while another choice of orbitals often changes a share by 10 to 60% of itself."}, "notes": ["Our DFT code projects the states on free atoms' orbitals, made orthogonal by Löwdin's method, and our own script averages over energy, so counts and shares are approximate.", "A shell's centre is the mean energy of the middle 80% of its filled states, over all its element's atoms, and its marks are the means around their 10% and 90% points. Its count includes its share of the bonds, so a formally empty shell has one too.", "What a shell has below the lowest energy that is counted, as in the 2s bands of N, O and F, is left out, so its count can be short.", "Energies are from the valence-band top, and states are counted down to −12 eV. A shell may have gaps between its marks, so its centre is a mean and needn't be a level. Weight in a distant band can pull a mark far out, and the centre too.", "The U lowers the filled states of the shell that it acts on and raises the empty ones, so these figures depend on its size.", "The shares of the highest filled and the lowest empty state are means over any states that are degenerate with them. Those within 0.3 eV can differ, since a flatter band nearby can outweigh that state.", "The rest of the states lies in shells that aren't named, such as most elements' outer s, or in no orbital, as between the atoms. Most metals' empty p shells aren't projected on, so their neighbours' counts and shares take in part of that weight.", "The remaining notes are on the crystal's structure and ground state.", "In our tests on oxides, the gap in r²SCAN with a U missed measured ones by 0.5 eV on average, and was about as often too wide as too narrow.", "r²SCAN+U can choose the wrong magnetic order, or give one to a crystal that really has none."], "caution": "The crystal's structure or ground state is in some doubt; see the notes after the results.", "values": {"filled_shells": {"Co 3d": {"electrons_per_atom": 7.2, "centre_eV": -2.25, "lower_mark_eV": -5.2, "upper_mark_eV": -0.1}, "P 3p": {"electrons_per_atom": 1.1, "centre_eV": -5.31, "lower_mark_eV": -6.4, "upper_mark_eV": -2.9}, "O 2p": {"electrons_per_atom": 5.1, "centre_eV": -3.11, "lower_mark_eV": -6.5, "upper_mark_eV": -0.8}, "F 2p": {"electrons_per_atom": 5.8, "centre_eV": -3.69, "lower_mark_eV": -5.3, "upper_mark_eV": -2.0}}, "shares_within_0.3_eV_of_the_valence_band_top_percent": {"Co 3d": 71, "O 2p": 25, "F 2p": 3, "the rest": 1}, "shares_within_0.3_eV_of_the_conduction_band_bottom_percent": {"Co 3d": 95, "O 2p": 2, "F 2p": 1, "the rest": 2}, "shares_of_the_highest_filled_state_percent": {"Co 3d": 74, "O 2p": 23, "F 2p": 2, "the rest": 1}, "shares_of_the_lowest_empty_state_percent": {"Co 3d": 96, "O 2p": 2, "the rest": 2}}, "structure": {"cell": {"a": 5.213, "b": 13.775, "c": 11.662}, "sites": [["Na", "8d", 0.2361, 0.2442, 0.1718], ["Na", "8d", 0.244, 0.3762, 0.9156], ["Co", "8d", 0.22, 0.4886, 0.673], ["P", "8d", 0.2052, 0.1187, 0.9118], ["O", "8d", 0.0891, 0.1052, 0.6055], ["O", "8d", 0.1572, 0.4649, 0.3468], ["O", "8d", 0.2089, 0.2829, 0.3667], ["O", "8d", 0.232, 0.3891, 0.5409], ["F", "4c", 0, 0.0965, 0.25], ["F", "4c", 0, 0.6265, 0.25]], "relaxed_in": "r²SCAN+U (U = 2.3 eV on Co)", "starting_structure": "a measured one from the Crystallography Open Database"}, "ground_state": {"method": "r²SCAN+U", "program": "our DFT code", "energy_above_hull_meV_per_atom": 0, "magnetic_order": "antiferromagnetic", "kind_of_order_is_decided_in_this_method": false}, "notes_on_the_results": {"notes": ["The remaining notes are on the crystal's structure and ground state.", "The magnetic order is undecided, since the lowest states are too close to rank with confidence.", "The gap depends on the order: in r²SCAN+U and on the same k-points, another state, with a net moment of 1.5 μB per formula unit, has a gap that is 0.07 eV narrower.", "The electrons with a U may settle in several states, and this is the lowest that a search found in this cell."]}, "run_times": {"this_property": ["Our DFT code, r²SCAN+U single point with density of states (72 atoms, 45 k-points, 220-point k-mesh for the density of states, spin-polarised): 17 min on 16 vCPUs (AMD EPYC)."]}}